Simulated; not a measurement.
{"formula": "ZrCo3B2", "space_group": "P6/mmm", "property": "Raman spectrum", "method": {"name": "harmonic modes at Γ, from force constants by perturbation theory in r²SCAN", "program": "The DFT code, with our own scripts for the modes and their symmetries", "known_error": "In our tests on 8 metals, half of 23 measured Raman lines were met within 2.1%, but three were 13 to 15% off."}, "notes": ["Only a few kinds of bond are examined in naming a mode's motion, so it may also stretch others.", "The lines' areas aren't calculated.", "The k-points can move a metal's low modes far: in our tests a denser mesh raised one by half in one metal, and made a large imaginary one real in another.", "The remaining notes are on the crystal's structure and ground state.", "A real form can lie above another if it is made at high pressure or temperature. DFT can also misrank two forms, as r²SCAN puts rutile above anatase, and hcp Co above bcc.", "r²SCAN puts the magnetic metals Cr, Fe and Co too low in energy beside many of their compounds, so one that has been made can seem unstable, most of all where that element is among its competing phases."], "caution": "Some of these results are doubtful; see the notes after them.", "structure": {"cell": {"a": 4.834, "c": 3.008}, "sites": [["Zr", "1a", 0, 0, 0], ["Co", "3g", 0.5, 0, 0.5], ["B", "2c", "1/3", "2/3", 0]], "relaxed_in": "r²SCAN", "starting_structure": "a calculated one from the Materials Project"}, "values": {"lines_allowed_by_symmetry": 1, "strongest_line_cm-1": 524, "strongest_line_percent_of_area": null, "strongest_line_efficiency_1e-9_per_cm_per_sr": null, "total_efficiency_1e-9_per_cm_per_sr": null, "lines": [{"frequency_cm-1": 524, "symmetry": "E2g", "kinetic_energy_and_motion": "B 100%; stretches Co–B"}], "optical_modes_by_where_symmetry_allows_them": {"Raman": "E2g", "infrared": "2A2u + 3E1u", "neither Raman nor infrared": "B1g + B1u + B2u + E2u"}}, "ground_state": {"method": "r²SCAN", "program": "dft", "energy_above_hull_meV_per_atom": 57, "magnetic_order": "none"}, "notes_on_the_results": {"notes": ["In r²SCAN the crystal has no gap, so any laser would be in resonance.", "Its harmonic spectrum, by frozen waves, has a mode of 90i cm⁻¹ at A, so the crystal may distort at 0 K, and all of this is for the undistorted structure.", "The remaining notes are on the crystal's structure and ground state.", "Another structure of this formula, one from the Materials Project in space group R-3m, lies 10 meV per atom below the crystal."]}, "run_times": {"this_property": ["r²SCAN DFPT Γ-point phonons with their ground state (6 atoms, 1,600 k-points): 2.9 min on 16 vCPUs (AMD EPYC)."]}}